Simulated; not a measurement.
{"fragment": "RuCl(CO)3", "formula": "RuC3O3Cl", "face": "CsCl-type RuSi(110)", "about": "Part of a network of reactions for the thermal atomic layer deposition of RuSi on itself. The slab was cut from the crystal at rev-vdW-DF2's lattice (a = 2.931 Å), and is 6.3 Å thick, with its lowest 50% of atoms held and Ru and Si outermost. In rev-vdW-DF2 it had the lowest surface energy of 8 endings of 5 low-index faces that aren't polar, each in its smallest cell, at chemical potentials midway between those of the film's equilibria with its two neighbouring solids. In rev-vdW-DF2's tests of this slab with Cl, CO and an adatom, a finer k-mesh than the energies' moved an energy of adsorption by up to 0.03 eV (1.5%), a wider cell (where the site was the same) by 0.02 eV (1.1%), and more held layers by 0.04 eV (2.2%), where the percentages are of those energies' mean size. The film is taken to be this form of the crystal, though it may grow in another, or be amorphous.", "method": "Plane-wave PAW DFT. rev-vdW-DF2 made the structures and vibrations, from starts that learned potentials proposed, and r²SCAN+rVV10, optB88-vdW and RPBE are single points on those structures. optB88-vdW is close kin to rev-vdW-DF2, so their agreement shows little, and RPBE has no dispersion, so it binds large fragments too weakly. A star marks what is adsorbed. Each fragment is alone in its cell on a clean face, where a film that grows is crowded and rough. Energies are electronic, with no zero-point energy unless they say so. The slab is Ru32Si32, with its lowest 32 atoms held, in a cell of 0.97 nm² by 25 Å, with a dipole correction. Its k-mesh is 2×2 shifted for structures and 3×3 for energies, which are extrapolated from a Gaussian smearing of 0.2 eV. Each energy had a search for lower electronic states. rev-vdW-DF2's also tested for a magnet, and the other methods have spin only where it found one. Free molecules and solids were relaxed in rev-vdW-DF2 too, in cells and meshes of their own, and each method has one cutoff for them and the slab. Atoms count as bonded within 1.22 times the sum of their covalent radii plus 0.1 Å, and hollows of different stacking aren't told apart. Wavenumbers are with the slab held still, so by the reduced mass the stretch of a bond to one of its atoms is too low, by up to about half where that atom is much the lighter.", "search": "The learned potential PET-MAD relaxed 112 starts, which were made by docking it at random sites. It then tried 96 changes to the lowest. Another learned potential relaxed 144 more starts. DFT relaxed 6 of the proposed structures.", "known_errors": ["Against 9 binding energies of H, O and small molecules on Ru, Rh and Ir, derived from measurements, the mean absolute error was 0.33 eV (29% of the mean size) in rev-vdW-DF2, 0.49 (43%) in r²SCAN+rVV10, 0.33 (29%) in optB88-vdW and 0.29 (25%) in RPBE. In rev-vdW-DF2, all of them were too strong. RPBE's error is mostly that of NH₃ and two alkanes, which it binds too weakly or not at all. In rev-vdW-DF2, 7 differences between them of over 0.2 eV (0.61 on average) were 25% off, and 100% had the right sign. So rev-vdW-DF2 missed our pass mark (0.2 eV and 25%, with differences under 50% off and 85% right in sign). Trends between faces are barely tested. No measured case had a halogen, a precursor or a large ligand, or was on Mo or a compound.", "In all 26 whole reactions that were checked against tabulated enthalpies (of metal halides, carbonyls and RuO₄), all four methods put the way from the gaseous precursor to the film too far uphill, by a mean 1.6 to 1.9 eV a molecule (47% to 57% of the mean size). Their spread doesn't show this error, and how it's shared among the steps is unknown.", "A random 75 early fragments were searched again, about three times as hard and from another seed. In rev-vdW-DF2 that found a state over 0.1 eV lower (3% of a mean formation energy) in 6 of them, by at most 0.8 eV. The larger ones among them had had about 50 to 65 starts on PET-MAD, where later ones have 112."], "first_starts_that_became_something_else_on_PET-MAD": {"RuCl(CO)2* + CO*": 37, "Ru(CO)2* + CO* + Cl*": 2}, "formation_energy_eV": {"reaction": "Ru(solid) + 3 CH4(g) + 3 H2O(g) + HCl(g) → RuCl(CO)3* + 9.5 H2(g)", "rev-vdW-DF2": 3.49, "r²SCAN+rVV10": 4.04, "optB88-vdW": 3.16, "RPBE": 5.0, "range": "1.84 eV, 47% of their mean size (0.88 eV without RPBE)", "signs": "agree"}, "in_rev-vdW-DF2": {"bonded": "Ru to 2 Ru and 1 Si; C to 1 Ru (×2); Cl to 1 Ru", "bonds_to_the_slab_Å": {"Ru1–Si(s)": [2.28], "Ru1–Ru(s)": [2.82, 2.88], "C2–Ru(s)": [1.93], "C4–Ru(s)": [2.1], "Cl8–Ru(s)": [2.59]}, "own_bonds_Å": {"Ru1–C2": 2.29, "C2–O3": 1.17, "Ru1–C4": 2.01, "C4–O5": 1.18, "Ru1–C6": 1.89, "C6–O7": 1.15, "Ru1–Cl8": 2.48}, "bader_charge_e": -1.0, "bader_charges_e": {"Ru1": 0.27, "C2": 0.77, "O3": -1.08, "C4": 0.76, "O5": -1.08, "C6": 0.93, "O7": -1.09, "Cl8": -0.48}, "work_function_eV": {"clean": 5.14, "with_it": 5.66}, "d_band_centre_of_the_bonded_atoms_when_clean_eV": -1.33, "largest_move_of_a_slab_atom_Å": 0.22, "wavenumbers_cm-1": "50 63 67 79 88 103 112 150 170 187 212 245 321 383 399 420 429 435 457 486 521 1810 1871 1993", "poses_and_their_eV_above_it_on_the_structures_mesh": [["Ru to 2 Ru and 1 Si; C to 1 Ru (×2); Cl to 1 Ru", 0.0], ["Ru to 2 Ru and 1 Si; C to 1 Ru; Cl to 1 Ru", 0.24], ["Ru to 2 Ru and 2 Si; C to 1 Ru; Cl to 1 Ru", 0.28]], "structure_Å": "Ru1 0.00 0.00 1.99; C2 0.21 -2.28 2.00; O3 0.20 -2.73 3.08; C4 2.01 0.04 2.10; O5 2.78 -0.02 2.99; C6 -0.05 1.66 2.90; O7 -0.05 2.65 3.50; Cl8 -2.44 -0.27 2.35; Si(s) -0.63 0.42 -0.17; Ru(s) 0.26 -2.14 0.07; Ru(s) 2.00 0.22 0.02; Ru(s) -3.17 0.31 -0.07"}, "doubts": ["Some of these results are doubtful; see the notes after them."], "notes_on_the_results": {"doubts": ["In DFT 1 of its 6 starts didn't stay whole, and the lowest of those became RuCl(CO)2* + CO*, so this minimum may be a high and short-lived one, whose energy is no guide to how strongly the face binds it."]}, "run_times": ["a search for a fragment's poses with the learned potential PET-MAD (72 atoms): 836 s on 16 vCPUs (AMD EPYC).", "relaxations with a learned potential, and not DFT (72 atoms): 12 s on one shared H100.", "rev-vdW-DF2 relaxation of a slab, 7 runs (64 to 72 atoms): 22 to 367 s each on 16 vCPUs (AMD EPYC).", "rev-vdW-DF2 single point on a slab, with a search for lower electronic states, 3 runs (64 to 72 atoms): 13 to 281 s each on 16 vCPUs (AMD EPYC).", "r²SCAN+rVV10 single point on a slab, with a search for lower electronic states, 2 runs (64 to 72 atoms): 79 to 146 s each on 16 vCPUs (AMD EPYC).", "optB88-vdW single point on a slab, with a search for lower electronic states, 2 runs (64 to 72 atoms): 22 to 63 s each on 16 vCPUs (AMD EPYC).", "RPBE single point on a slab, with a search for lower electronic states, 2 runs (64 to 72 atoms): 19 to 37 s each on 16 vCPUs (AMD EPYC).", "rev-vdW-DF2 force constants of an adsorbate by finite differences in the DFT code, 2 runs (72 atoms): 324 to 442 s each on 16 vCPUs (AMD EPYC)."]}